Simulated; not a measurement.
{"formula": "Ge5Si11", "space_group": "Cm", "property": "point defect", "of": {"defect": "In on Ge's site", "site": ["Ge", "2a", 0.8702, 0, 0.0582]}, "method": {"name": "HSE06 supercell at one k-point, with the atoms held where r²SCAN left them after a search in PBEsol, and corrected for its size", "program": "VASP 6.6.1, with our DFT code for the band gap and the permittivities, and pydefect 0.10.1 for the correction"}, "notes": ["Only the nearest neighbours are listed, so longer bonds may be left out."], "caution": "Some of these results are doubtful; see the notes after them.", "structure": {"cell": {"a": 27.809, "b": 3.895, "c": 13.492, "beta": 113.83}, "sites": [["Ge", "2a", 0, 0, 0], ["Ge", "2a", 0.028, 0, 0.3565], ["Ge", "2a", 0.1241, 0, 0.4375], ["Ge", "2a", 0.4036, 0, 0.1725], ["Ge", "2a", 0.528, 0, 0.6073], ["Ge", "2a", 0.6534, 0, 0.0443], ["Ge", "2a", 0.7478, 0, 0.6263], ["Ge", "2a", 0.7795, 0, 0.4808], ["Ge", "2a", 0.8702, 0, 0.0582], ["Ge", "2a", 0.9038, 0, 0.9169], ["Si", "2a", 0.0295, 0, 0.8557], ["Si", "2a", 0.1222, 0, 0.9321], ["Si", "2a", 0.1537, 0, 0.7935], ["Si", "2a", 0.1549, 0, 0.2944], ["Si", "2a", 0.2475, 0, 0.3697], ["Si", "2a", 0.2467, 0, 0.8731], ["Si", "2a", 0.279, 0, 0.2312], ["Si", "2a", 0.2797, 0, 0.7366], ["Si", "2a", 0.372, 0, 0.3137], ["Si", "2a", 0.3721, 0, 0.8071], ["Si", "2a", 0.4039, 0, 0.6694], ["Si", "2a", 0.497, 0, 0.7498], ["Si", "2a", 0.4976, 0, 0.2463], ["Si", "2a", 0.5304, 0, 0.1109], ["Si", "2a", 0.623, 0, 0.1881], ["Si", "2a", 0.6228, 0, 0.6863], ["Si", "2a", 0.6539, 0, 0.5482], ["Si", "2a", 0.7482, 0, 0.1236], ["Si", "2a", 0.7762, 0, 0.9805], ["Si", "2a", 0.8741, 0, 0.5619], ["Si", "2a", 0.9033, 0, 0.4206], ["Si", "2a", 0.9959, 0, 0.4966]], "relaxed_in": "r²SCAN", "starting_structure": "a calculated one from the Open Quantum Materials Database"}, "values": {"host_band_gap_eV": 1.05, "stable_charges": [0, -1], "transition_levels": [{"charges": "0/-1", "above_valence_band_eV": null, "below_conduction_band_eV": null}]}, "ground_state": {"method": "r²SCAN", "program": "our DFT code", "energy_above_hull_meV_per_atom": 7, "magnetic_order": "none"}, "notes_on_the_results": {"notes": ["Charges from +1 to −1 were calculated, in a supercell of 96 atoms whose images lie 11.7 Å apart. There, at one mean-value k-point, away from Γ, VASP relaxed eleven defect structures with PBEsol, and then, with r²SCAN, the best at each charge that the defect held. A relaxation stops, often at its first step in the second functional, once it is predicted to gain under 4 meV more in the first or 8 meV in the second, and that gain is counted. One that runs out of steps may have up to 50 meV left. The size correction (after Kumagai and Oba) uses a static permittivity of 12.6 to 12.7 by axis. Of three sites it is on the one that is lowest at a charge of −1, by 0.08 and 0.12 eV in PBEsol. Its other charges were started only there, and on another site its levels may differ. Of the ten sites that Ge has, only three were calculated.", "VASP then ran HSE06 on three of the defect's structures and on the perfect cell, with the atoms held. Those are the states that were stable in r²SCAN or might become so, and the hybrid hasn't tested any other charge. The valence-band top is the perfect cell's highest level, moved by r²SCAN's step from its k-point to the true top, and the gap of 1.0 eV is HSE06's by our DFT code.", "A carrier is widely spread in the hybrid. In so small a cell its exchange with itself and the size correction then make its level too deep, so that isn't settled. In our tests such acceptors came out 0.15 to 0.35 eV deeper than measured.", "As the Fermi level rises through the gap, the defect's charge goes from 0 to −1. (0/−1) isn't settled, and came out 0.24 eV above the valence-band top and 0.81 eV below the conduction-band bottom. No positive state was found to be stable in the gap (though the crossing (+1/0) lies only 0.01 eV inside the valence band).", "Counting from the valence-band top, the study from r²SCAN's energies, in the same gap, has (0/−1) at 0.13 eV.", "At a charge of −1, it has 3 Ge at 2.54 Å and 1 Si at 2.53 Å, where Ge had 1 Si at 2.39 Å and 3 Ge at 2.43 Å. At a charge of 0, with one unpaired electron and 41% of the atoms' spin on three Ge and one In, it has 1 Si at 2.52 Å and 3 Ge at 2.55 to 2.59 Å, where Ge had 1 Si at 2.39 Å and 3 Ge at 2.43 Å.", "At a charge of 0 a carrier has a wide orbital, which in so small a cell gains up to 0.07 eV too much by exchange with itself, so it may be bound that much less.", "The remaining notes are on the crystal's structure and ground state.", "At its size, the gap in r²SCAN is typically 20 to 40% too narrow, by our tests, and can be under half the real one."], "on_the_method": {"known_error": "Only two deep acceptors' levels were checked, which were 0.06 and 0.13 eV deeper than measured."}}, "run_times": {"this_property": ["Our DFT code, r²SCAN single point (32 atoms, 20 k-points): 22 s on 4 vCPUs (AMD EPYC).", "Our DFT code, HSE06 single point with band energies (32 atoms, 20 k-points, bands at 3 k-points): 5.2 min on 32 vCPUs (AMD EPYC).", "Our DFT code, r²SCAN single point with band energies (32 atoms, 48 k-points, bands at 4 k-points): 17 s on 16 vCPUs (AMD EPYC).", "Our DFT code, r²SCAN DFPT Γ-point phonons, permittivity and Born charges with their ground state (32 atoms, 80 k-points, further k-points of its own for the field's response): 23 min on 16 vCPUs (AMD EPYC).", "pydefect, finite-size charge corrections, 14 runs: 2 to 4 s each on 4 vCPUs (AMD EPYC), summing to 39 s.", "Its runs, timed or not, include those on the perfect crystal, and the semilocal search for the defect's structures."]}}